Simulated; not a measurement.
{"formula": "C4H6CdO6", "space_group": "P-1", "property": "band gap under pressure", "method": {"name": "r²SCAN+rVV10, from cells of slightly less and more volume with the shape and atoms relaxed, at 0 K", "program": "dft", "known_error": "In our tests of r²SCAN on nine mostly stiff crystals without moments, the gap's dE/d ln V was on average 1.0 eV from the measured one and its dE/dP 7 meV per GPa, though a soft crystal's error per GPa can be many times that."}, "notes": ["Its molecules, chains or layers are only weakly bound to one another, so the modulus, and any slope per GPa, is rough.", "The remaining notes are on the crystal's structure and ground state.", "The gap in r²SCAN+rVV10 is typically 20 to 30% too narrow, by our tests."], "caution": "Some of these results are doubtful; see the notes after them.", "structure": {"cell": {"a": 6.531, "b": 7.634, "c": 7.623, "alpha": 69.29, "beta": 90.03, "gamma": 68.73}, "sites": [["Cd", "2i", 0.1564, 0.3216, 0.3915], ["H", "2i", 0.146, 0.7795, 0.028], ["H", "2i", 0.167, 0.7858, 0.7227], ["H", "2i", 0.2385, 0.5496, 0.8503], ["H", "2i", 0.4342, 0.832, 0.4088], ["H", "2i", 0.4224, 0.6433, 0.5741], ["H", "2i", 0.4869, 0.2046, 0.8526], ["C", "2i", 0.0344, 0.9044, 0.0619], ["C", "2i", 0.0438, 0.1528, 0.7521], ["C", "2i", 0.3551, 0.1883, 0.1188], ["C", "2i", 0.4658, 0.0989, 0.9834], ["O", "2i", -0.0176, 0.6616, 0.3302], ["O", "2i", 0.1376, 0.0263, 0.6789], ["O", "2i", 0.1884, 0.652, 0.7189], ["O", "2i", 0.2906, 0.3777, 0.0749], ["O", "2i", 0.324, 0.0755, 0.2756], ["O", "2i", 0.48, 0.3128, 0.5129]], "relaxed_in": "r²SCAN+rVV10", "starting_structure": "a measured one from the Crystallography Open Database"}, "values": {"gap_slope_with_pressure_meV_per_GPa": null, "gap_slope_with_log_volume_eV": null, "least_direct_gap_slope_with_log_volume_eV": null, "hydrostatic_bulk_modulus_GPa": 19.5}, "ground_state": {"method": "r²SCAN+rVV10", "program": "dft", "energy_above_hull_meV_per_atom": 127, "band_gap_eV": 3.15, "magnetic_order": "none"}, "notes_on_the_results": {"notes": ["With 2% less and more volume (steps of 0.02 in ln V), and the shape and atoms relaxed, the pressure changes by +0.41 and −0.37 GPa, which is a bulk modulus of 19.5 GPa. Each 1% of volume changes a by 0.47%, b by 0.00% and c by 0.39%, and the angles too.", "The r²SCAN+rVV10 gap changes by +23 meV when squeezed and by −14 meV when stretched. Those make no single slope. The squeezed side alone gives a dE/d ln V of −1.17 eV and the stretched side −0.71, and neither counts as a result.", "The least direct gap changes by +22 meV when squeezed and by −13 meV when stretched. Those make no single slope. The squeezed side alone gives a dE/d ln V of −1.10 eV and the stretched side −0.66, and neither counts as a result.", "The remaining notes are on the crystal's structure and ground state.", "Its volume ends 6% smaller than in the measured structure from which it began. The calculation leaves out thermal and zero-point expansion."]}, "run_times": {"this_property": ["r²SCAN+rVV10 relaxation in a fixed cell, 11 runs (34 atoms, 120 k-points): from 23 s (1 step) to 57 s (7 steps) on 16 vCPUs (AMD EPYC), summing to 7.5 min.", "r²SCAN+rVV10 single point with band energies, 3 runs (34 atoms, 36 k-points, bands at 39 k-points): 8 to 10 s each on 16 vCPUs (AMD EPYC), summing to 27 s.", "Together these used 2.1 vCPU-hours."]}}